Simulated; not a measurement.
{"formula": "BaAgSb", "space_group": "P6_3/mmc", "property": "point defect", "of": {"defect": "Ag on Ba's site"}, "method": {"name": "HSE06 supercell at one k-point, with the atoms held where r²SCAN+rVV10 left them after a search in PBEsol, and corrected for its size", "program": "VASP 6.6.1, with our DFT code for the band gap and the permittivities, and pydefect 0.10.1 for the correction", "known_error": "This sort of defect wasn't checked systematically, but donors' levels deeper than 0.1 eV were 0.3 eV from measured ones on average, and anion vacancies' 0.5 eV."}, "notes": ["Charges from +1 to −3 were calculated, in a supercell of 48 atoms whose images lie 9.7 Å apart. There, at one mean-value k-point, away from Γ, VASP relaxed 19 defect structures with PBEsol, and then, with r²SCAN+rVV10, the best at each charge that the defect held. A relaxation stops, often at its first step in the second functional, once it is predicted to gain under 4 meV more in the first or 8 meV in the second, and that gain is counted. One that runs out of steps may have up to 50 meV left. The size correction (after Kumagai and Oba) uses a static permittivity of 19 to 20 by axis.", "The remaining notes are on the crystal's structure and ground state.", "With spin–orbit coupling a gap in r²SCAN+rVV10 is usually too narrow, so it needn't be nearer the real one than the gap without."], "caution": "Some of these results are doubtful; see the notes after them.", "structure": {"cell": {"a": 4.843, "c": 9.202}, "sites": [["Ba", "2a", 0, 0, 0], ["Ag", "2c", "1/3", "2/3", 0.25], ["Sb", "2d", "1/3", "2/3", 0.75]], "relaxed_in": "r²SCAN+rVV10", "starting_structure": "a calculated one from the Materials Project"}, "values": {"stable_charges": null, "transition_levels": null}, "ground_state": {"method": "r²SCAN+rVV10", "program": "our DFT code", "energy_above_hull_meV_per_atom": 0, "magnetic_order": "none"}, "notes_on_the_results": {"notes": ["VASP then ran HSE06 on three of the defect's structures and on the perfect cell, with the atoms held. Those are the states that were stable in r²SCAN or might become so, with any other spin that lay lowest in PBEsol but that neither of the two could hold, and the hybrid hasn't tested any other charge. The valence-band top is the perfect cell's highest level, moved by r²SCAN's step from its k-point to the true top, and the gap of 0.5 eV is HSE06's by our DFT code. These values leave out spin–orbit coupling, which narrows the ground state's gap by 0.16 eV.", "Its levels in HSE06 aren't settled, since not every run finished soundly.", "Counting from the valence-band top, the study from r²SCAN+rVV10's energies, in the same gap, has (0/−1) shallow, under 0.01 eV from the valence-band top by a hydrogen-like model.", "These further numbers aren't settled. By HSE06's own states, at −1 and −2, the charge is −1 throughout the gap.", "The remaining notes are on the crystal's structure and ground state.", "In r²SCAN+rVV10, a gap as narrow as this crystal's is often half the real one, or less."]}, "run_times": {"this_property": ["Our DFT code, r²SCAN single point, 2 runs (6 atoms): 6 s (75 k-points) and 8 s (256 k-points) on 4 vCPUs (AMD EPYC).", "Our DFT code, r²SCAN single point with band energies, 4 runs (6 atoms): from 5 s (144 k-points, bands at 4 k-points) to 11 s (196 k-points, bands at 84 k-points) on 4 vCPUs (AMD EPYC), summing to 30 s.", "Our DFT code, HSE06 single point (6 atoms, 108 k-points): 20 s on 16 vCPUs (AMD EPYC).", "Our DFT code, r²SCAN DFPT Γ-point phonons, permittivity and Born charges with their ground state (6 atoms, 196 k-points, 726-point k-mesh for the density and further k-points of its own for the field's response): 65 s on 16 vCPUs (AMD EPYC).", "pydefect, finite-size charge corrections, 25 runs: 2 to 3 s each on 4 vCPUs, summing to 55 s.", "Its runs, timed or not, include those on the perfect crystal, and the semilocal search for the defect's structures."]}}